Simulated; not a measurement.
{"formula": "SnV2O7", "space_group": "Pa-3", "property": "lattice thermal conductivity", "of": {"temperature_K": 300}, "method": {"name": "harmonic phonons by finite displacements in r²SCAN", "program": "Our DFT code for the forces and phonopy 4.13 for the interpolation, with our own scripts for the force constants and sums", "known_error": "In our tests of r²SCAN, 11 of 136 crystals with a measured structure had an imaginary mode, and in 7 crystals whose lowest mode was at 20i to 73i cm⁻¹, VASP's lay within 9 cm⁻¹ of it."}, "notes": ["The values leave out spin–orbit coupling.", "The remaining notes are on the crystal's structure and ground state.", "In our tests on thirteen oxides of pentavalent V, the gap in r²SCAN was from 13% narrower than the measured one to 30% wider, and more often wider."], "caution": "Some of these results are doubtful; see the notes after them.", "structure": {"cell": {"a": 8.77}, "sites": [["Sn", "4a", 0, 0, 0], ["V", "8c", 0.3839, 0.3839, 0.3839], ["O", "4b", 0.5, 0.5, 0.5], ["O", "24d", 0.0616, 0.7011, 0.4033]], "relaxed_in": "r²SCAN", "starting_structure": "a calculated one from the Materials Project"}, "values": {"conductivity_W_per_m_K": null}, "ground_state": {"method": "r²SCAN", "program": "our DFT code", "energy_above_hull_meV_per_atom": 0, "magnetic_order": "none"}, "notes_on_the_results": {"notes": ["No conductivity was calculated, since the Boltzmann equation needs every phonon to be real.", "There are imaginary modes at 2 of the 4 wavevectors that were calculated. The lowest calculated mode is 32i cm⁻¹ at R. It has 80% of its kinetic energy on O and 20% on V. O moves furthest. So the crystal would distort at 0 K, unless zero-point motion prevents it. Heat can make such a structure stable, which harmonic phonons can't show."]}, "run_times": {"this_property": ["Our DFT code, r²SCAN single point (40 atoms, 32 k-points): 26 s on 4 vCPUs (AMD EPYC).", "Our DFT code, r²SCAN single point, 47 runs: from 28 s (40 atoms, 32 k-points) to 78 s (80 atoms, 16 k-points) on 16 vCPUs (AMD EPYC), summing to 39 min.", "Our DFT code, r²SCAN DFPT permittivity and Born charges with their ground state (40 atoms, 3×3×3 k-mesh, further k-points of its own for the field's response): 2.1 min on 4 vCPUs (Intel Xeon 6975P-C).", "phonopy, phonon spectrum and thermal properties from given force constants (40 atoms): 9 s on 4 vCPUs (Intel Xeon).", "phonopy, phonon density of states from given force constants (40 atoms): 2 s on 4 vCPUs (Intel Xeon).", "Together these used 11 vCPU-hours."]}}